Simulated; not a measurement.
{"formula": "CaMgRu2Ge2", "space_group": "P4mm", "property": "Mössbauer parameters", "of": {"nucleus": "99Ru"}, "method": {"name": "r²SCAN", "program": "dft", "known_error": "In our tests its isomer shifts missed 11 measured ones by 0.06 mm/s on average, of a range of 1.9."}, "notes": ["The parameters are for atoms at rest. Velocities are for the γ ray of 89.4 keV. The coupling is eQVzz, for the excited level's tabulated quadrupole moment Q of +231 mb (Stone, IAEA, INDC(NDS)-0833, 2021).", "The isomer shift is against Ru metal, from the density at the nucleus by a straight line that is fitted to the measured shifts of 11 sites. Four of those are complex ions, which we calculated in salts of our own choice. We haven't compared this nucleus's calculated couplings with measured ones."], "structure": {"cell": {"a": 4.251, "c": 6.291}, "sites": [["Ca", "1a", 0, 0, 0], ["Mg", "1b", 0.5, 0.5, 0.3657], ["Ru", "2c", 0.5, 0, 0.6644], ["Ge", "1a", 0, 0, 0.4765], ["Ge", "1b", 0.5, 0.5, 0.8763]], "relaxed_in": "r²SCAN", "starting_structure": "a calculated one from the Open Quantum Materials Database"}, "values": {"sites": {"Ru": {"isomer_shift_mm_per_s": -0.47, "quadrupole_coupling_mm_per_s": 0.54, "Vzz_1e21_V_per_m2": 6.93, "asymmetry": 0.39, "Vzz_axis": "along c"}}}, "ground_state": {"method": "r²SCAN", "program": "dft", "energy_above_hull_meV_per_atom": 16, "magnetic_order": "none"}, "notes_on_the_results": {"notes": ["By Löwdin's projections, Ru's d orbitals hold 7.64 electrons, and dxy + dx²−y² − (dxz + dyz)/2 − dz² is −0.25, with z along the axis of Vzz. These counts move charge from anions to cations, so they compare only between sites with like neighbours, and to about 0.03 electron. A positive imbalance makes Vzz more positive, but uneven p orbitals, which aren't counted, often outweigh it."]}, "run_times": {"this_property": ["r²SCAN single point with electric field gradients (6 atoms, 3,528 k-points): 15 s on 16 vCPUs (AMD EPYC).", "r²SCAN single point with electric field gradients (6 atoms, 1,620 k-points): 30 s on 4 vCPUs (AMD EPYC).", "r²SCAN single point (6 atoms, 768 k-points): 20 s on 4 vCPUs (AMD EPYC).", "Together these used 7.3 vCPU-minutes."]}}